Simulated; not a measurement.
{"formula": "Eu3Sc2O7", "space_group": "Cmc2_1", "property": "Bader charges", "method": {"name": "r²SCAN, with Bader's analysis of the density", "program": "our DFT code", "known_error": "In our tests on over 100 crystals, our DFT code's and VASP's mean charges of an element differed by 0.01 e in the median, and by about 0.3 e at most, in perchlorates, where our DFT code's match a calculation with all the electrons."}, "notes": ["A Bader charge is not an oxidation state: in a salt it's usually smaller, and in an alloy it also counts how the atoms share the space.", "Our own script averages the atoms' charges, and gives any maximum of the density on a bond between two like atoms of a non-metal or metalloid to those atoms.", "Electrons between the atoms, as in an electride, count as an atom's unless the density has a maximum there.", "The remaining notes are on the crystal's structure and ground state.", "r²SCAN can make the volume of a compound of divalent Eu 5% too small. It also binds trivalent Eu too weakly, by about 0.6 eV for each Eu atom beyond its usual error, in our test against measurement.", "r²SCAN can choose the wrong magnetic order in a metal."], "caution": "The crystal's structure or ground state is in some doubt; see the notes after the results.", "structure": {"cell": {"a": 19.99, "b": 5.652, "c": 5.785}, "sites": [["Eu", "4a", 0, 0.2371, 0], ["Eu", "8b", 0.1878, 0.2398, 0.103], ["Sc", "8b", 0.0985, 0.2566, 0.5523], ["O", "4a", 0, 0.3564, 0.5903], ["O", "8b", 0.0808, 0.0509, 0.2479], ["O", "8b", 0.1215, 0.4513, 0.8477], ["O", "8b", 0.204, 0.1562, 0.51]], "relaxed_in": "r²SCAN", "starting_structure": "a guess, made by putting other elements into another crystal's structure, and relaxing or resizing it with learned potentials"}, "values": {"mean_charges_e": {"Eu": 1.92, "Sc": 2.07, "O": -1.41}, "mean_basin_volumes_Å3": {"Eu": 16.3, "Sc": 8.2, "O": 14.0}}, "ground_state": {"method": "r²SCAN", "program": "our DFT code", "energy_above_hull_meV_per_atom": 0, "magnetic_order": "ferrimagnetic", "kind_of_order_is_decided_in_this_method": false}, "notes_on_the_results": {"notes": ["The remaining notes are on the crystal's structure and ground state.", "Its Eu has a moment of about 6 μB, which marks it as trivalent, or nearly so. The real trivalent ion has no moment in its ground state, since its orbital moment, which is left out here, cancels its spin. r²SCAN also puts its one empty majority-spin 4f level at or just above the Fermi level, which closes any real gap or makes it far too narrow.", "The magnetic order is undecided, since the lowest states are too close to rank with confidence.", "The ground state's Fermi level lies less than 0.1 eV above a gap of about 0.4 eV, with 2 electrons between them for every 24 atoms. r²SCAN puts europium's filled 4f states too high, which often closes a gap, and then makes its magnetic order unreliable. In that functional the crystal's electrons nearly fill whole bands, so the real one may well be a semiconductor."]}, "run_times": {"this_property": ["Our DFT code, r²SCAN single point with Bader charges (24 atoms, 280 k-points, spin-polarised): 2.0 min on 16 vCPUs (Intel Xeon)."]}}